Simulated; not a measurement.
{"formula": "LaScO3", "space_group": "R-3c", "property": "Seebeck coefficient against doping and temperature", "of": {"carriers": "holes"}, "method": {"name": "Boltzmann equation at a constant relaxation time, on HSE06's bands with spin–orbit coupling", "program": "The DFT code and BoltzTraP2 26.3.1", "known_error": "In our only tests with gaps over 1 eV in r²SCAN, on three oxides and TiCoSb, whose gaps reach 2.2 eV, it fell short of all 14 measured coefficients, typically by a third. Our tests had bands that were fitted to HSE06's levels at fewer k-points."}, "notes": ["Each mass is that of one parabolic band with as many holes and the same conductivity or Seebeck coefficient.", "The values without an axis are for grains of all orientations side by side.", "While one sign of carrier conducts, the coefficient depends on how the relaxation time changes with energy, and not on its length. The second set of values has scattering in proportion to the density of states, which in doped crystals missed measurements by more, nearly always falling short, and sometimes had the wrong sign.", "Doping only moves the Fermi level in the static crystal's bands, which is crude at 10²¹ per cm³. Phonon drag and polarons are left out, and whether the crystal can be so doped or so heated isn't calculated.", "The remaining notes are on the crystal's structure and ground state.", "The gap in r²SCAN is typically 20 to 30% too narrow, by our tests."], "caution": "Some of these results are doubtful; see the notes after them.", "structure": {"cell": {"a": 5.765, "c": 13.853}, "sites": [["La", "6a", 0, 0, 0.25], ["Sc", "6b", 0, 0, 0], ["O", "18e", 0.41, 0, 0.25]], "relaxed_in": "r²SCAN", "starting_structure": "a calculated one from the Open Quantum Materials Database"}, "values": {"net_doping_per_cm3": [1e+18, 1e+19, 1e+20, 1e+21], "seebeck_coefficient_microvolt_per_K": {"300 K": [491, 297, 131, 106], "600 K": [675, 478, 298, 190], "900 K": [810, 613, 419, 253]}, "seebeck_coefficient_with_scattering_by_density_of_states_microvolt_per_K": {"300 K": [428, 234, 66, -37], "600 K": [550, 353, 164, 19], "900 K": [649, 451, 256, 85]}, "seebeck_coefficient_by_axis_microvolt_per_K": {"a": {"300 K": [493, 299, 135, 108], "600 K": [685, 489, 309, 201], "900 K": [827, 629, 435, 269]}, "c": {"300 K": [489, 294, 128, 103], "600 K": [665, 468, 287, 177], "900 K": [793, 595, 402, 235]}}, "conductivity_over_relaxation_time_1e18_per_ohm_m_s": {"300 K": [0.027, 0.27, 2.3, 12], "600 K": [0.015, 0.15, 1.4, 9.6], "900 K": [0.0095, 0.094, 0.92, 7.9]}, "conductivity_over_relaxation_time_by_axis_1e18_per_ohm_m_s": {"a": {"300 K": [0.019, 0.19, 1.7, 8.9], "600 K": [0.011, 0.11, 1.0, 7.5], "900 K": [0.0074, 0.074, 0.73, 6.4]}, "c": {"300 K": [0.043, 0.42, 3.6, 18], "600 K": [0.023, 0.23, 2.1, 14], "900 K": [0.014, 0.13, 1.3, 11]}}, "fermi_level_below_the_valence_band_top_eV": {"300 K": [-0.08, -0.02, 0.06, 0.19], "600 K": [-0.25, -0.13, -0.01, 0.13], "900 K": [-0.48, -0.31, -0.13, 0.06]}, "conductivity_mass_in_electron_masses": {"300 K": [1.0, 1.1, 1.2, 2.4], "600 K": [1.8, 1.9, 2.0, 2.9], "900 K": [3.0, 3.0, 3.1, 3.6]}, "seebeck_mass_in_electron_masses": {"300 K": [0.98, 0.99, 1.1, 3.8], "600 K": [2.0, 2.1, 2.3, 4.4], "900 K": [3.9, 3.9, 4.0, 5.0]}, "highest_power_factor_over_relaxation_time_1e10_W_per_m_K2_s": {"300 K": 13, "600 K": 35, "900 K": 51}, "doping_at_that_power_factor_per_cm3": {"300 K": 1e+21, "600 K": 1e+21, "900 K": 1e+21}, "seebeck_coefficient_at_that_power_factor_microvolt_per_K": {"300 K": 106, "600 K": 190, "900 K": 253}, "gap_of_these_bands_eV": 5.8}, "ground_state": {"method": "r²SCAN", "program": "dft", "energy_above_hull_meV_per_atom": 22, "magnetic_order": "none"}, "notes_on_the_results": {"notes": ["HSE06's levels were calculated at every k-point. A rough fit to them, from r²SCAN's bands, served only to choose the first of those k-points.", "The bands have a gap of 5.80 eV, against a gap of 4.62 eV in r²SCAN with spin–orbit coupling. HSE06 places f bands only roughly, so these results would be unreliable if the narrow f bands of La lay near a band edge, which this calculation doesn't tell.", "Within 0.3 eV of their top, the valence bands have maxima at Γ (one valley) and at the zone-boundary point k = (0.5, 0, 0.5) (3 valleys, 0.25 eV lower). Here k is in the reciprocal axes of the conventional cell. Valleys with a barrier of under 15 meV between them count as one. Where two bands cross, the interpolation can make the crossing look like a valley.", "The sums count the calculated bands' states within 1.2 eV of the band edges, with BoltzTraP2's limit on the Fermi function's argument (fd._FD_XMAX) set to 60. For the second set, our script finds the mean squared velocity at each energy in bins of 0.005 meV, on up to eight randomly shifted k-meshes.", "BoltzTraP2 interpolated the bands from 99 k-points that symmetry leaves distinct, and misses further points near the edges by about 2 meV. As a check, the sums were repeated with those further points in the interpolation, with other random shifts. That changes the given tables of Seebeck coefficients and conductivities by 2% or less, with a coefficient's size taken as at least 86 μV/K and at most 500.", "The highest power factor is sought among the dopings of 10¹⁷ to 10²¹ per cm³ that give the coefficient the carriers' own sign, and leave the Fermi level within 0.5 eV of the gap. At 300, 600 and 900 K it is still rising at one of those limits.", "The remaining notes are on the crystal's structure and ground state.", "The crystal lies 22 meV per atom above another structure of this formula, a measured one (COD 1532823) in space group Pnma."]}, "run_times": {"this_property": ["r²SCAN+SOC single point with band energies, 3 runs (10 atoms, 4×4×4 k-mesh): from 8 s (bands at 44 k-points) to 12 s (bands at 65 k-points) on 16 vCPUs (AMD EPYC), summing to 29 s.", "r²SCAN+SOC single point with band energies, 3 runs (10 atoms, 4×4×4 k-mesh): from 13 s (bands at 3 k-points) to 15 s (bands at 13 k-points) on 4 vCPUs (AMD EPYC), summing to 43 s.", "Gaussian-process model of a hybrid's correction to the bands, 4 runs: 1 to 3 s each on 4 vCPUs (Intel Xeon), summing to 8 s.", "HSE06+SOC single point with band energies, 3 runs (10 atoms, 3×3×3 k-mesh, light settings): from 59 s (bands at 20 k-points) to 85 s (bands at 28 k-points) on 16 vCPUs (AMD EPYC), summing to 3.6 min.", "HSE06+SOC single point with band energies (10 atoms, 3×3×3 k-mesh, bands at 131 k-points, light settings): 5.1 min on 16 vCPUs (Intel Xeon).", "BoltzTraP2, band interpolation and Boltzmann transport, 2 runs (10 atoms, 14 bands): 43 s (127 irreducible k-points) and 47 s (99 irreducible k-points) on 4 vCPUs (AMD EPYC).", "BoltzTraP2, band interpolation and search for valleys (10 atoms, 14 bands, 99 irreducible k-points): 8 s on 4 vCPUs (AMD EPYC).", "Together these used 2.6 vCPU-hours."]}}